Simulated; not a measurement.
{"formula": "Rb2CuF4", "space_group": "Cmce", "property": "magnetic ordering temperature, exchange couplings and magnons", "method": {"name": "r²SCAN+U (U = 3 eV on Cu) fit to collinear orders' energies, with a classical Monte Carlo", "program": "The DFT code and UppASD 6.0.2", "known_error": "Our tests had too few crystals with such spins to give its error."}, "notes": ["These values belong to the calculated collinear order, which may well not be the real one, and another order would have others.", "The couplings are from the energies of collinear orders, with the relaxed crystal held. 15 runs were made, in cells of up to 28 atoms. The k-meshes have 18 to 36 points.", "The Curie–Weiss temperature is much rougher than an ordering temperature, and can have the wrong sign where couplings compete.", "With the same couplings, quantum spins S would have mean-field and Curie–Weiss temperatures (S + 1)/S times as large as these classical ones.", "With a U the couplings and magnons may still be too strong. Classical spins order too low, which can hide that in the temperature.", "The remaining notes are on the crystal's structure and ground state.", "In our tests on five chlorides and bromides, the gap in r²SCAN with a U was up to 1.5 eV too narrow. We have tested no fluoride, whose gap may be several eV too narrow.", "r²SCAN+U can choose the wrong magnetic order, or give one to a crystal that really has none."], "caution": "Some of these results are doubtful; see the notes after them.", "values": {"curie_temperature_K": null}, "structure": {"cell": {"a": 13.308, "b": 5.985, "c": 5.985}, "sites": [["Rb", "8d", 0.3569, 0, 0], ["Cu", "4a", 0, 0, 0], ["F", "8d", 0.1457, 0, 0], ["F", "8f", 0, 0.2258, 0.2258]], "relaxed_in": "r²SCAN+U (U = 3 eV on Cu)", "starting_structure": "a guess, made by putting other elements into another crystal's structure, and relaxing or resizing it with learned potentials"}, "ground_state": {"method": "r²SCAN+U", "program": "dft", "energy_above_hull_meV_per_atom": 0, "magnetic_order": "ferromagnetic", "kind_of_order_is_decided_in_this_method": false}, "notes_on_the_results": {"notes": ["Without a U, this fit gave KCuF₃ five times its measured temperature, so with spins on Cu none of the figures below is given as a value.", "They are fitted to E = −Σ J e·e over pairs of unit vectors, so a positive J favours parallel spins. There are 6 couplings, out to 8.5 Å, which take in those of longer bonds. The fit has no separate term for one bond within that reach, at 8.46 Å, so its coupling is either missing or taken in by others. The fit misses the energies by 0.00 meV per spin, where those energies span 7.0 meV per spin. The spins are Cu 1.0 μB, by the orders' net moments.", "The chief couplings in meV, each with the first atom's number of such neighbours: Cu–Cu +1.74 (4 at 4.23 Å), +0.03 (4 at 5.99 Å), 0.00 (8 at 7.30 Å), −0.07 (2 at 8.46 Å).", "All of one atom's couplings add up to: Cu +6.92 meV.", "In the model this order is stable against every small turn, so no spiral, canting or other order lies lower.", "In a classical Monte Carlo (UppASD) it orders at 12 K, against 27 K in mean field. In one direction its order has next to no stiffness, since its layers or chains are hardly coupled or since couplings cancel, and a lone layer or chain of such spins never quite orders. So the Monte Carlo's figure is only an estimate: the temperature at which the order spreads across the finite sample that was simulated, or across one of its layers. Whether and where the real crystal orders would depend on its anisotropy and on quantum fluctuations, which are left out. The Curie–Weiss temperature is +27 K for these classical spins.", "Magnons, by UppASD's linear spin-wave theory without anisotropy: their band is 28 meV wide, and the stiffness D of ħω = Dq² is 12 meV Å², the geometric mean of three principal values that run from 0.46 to 59. That is an exchange stiffness A of 0.04 pJ/m.", "The remaining notes are on the crystal's structure and ground state.", "The magnetic order is undecided, since the lowest states are too close to rank with confidence."]}, "run_times": {"this_property": ["r²SCAN+U single point, 10 runs (spin-polarised): from 10 s (14 atoms, 36 k-points) to 45 s (28 atoms, 24 k-points) on 4 vCPUs, summing to 4.5 min.", "r²SCAN+U single point, 5 runs (28 atoms, spin-polarised): from 10 s to 19 s (both of those: 18 k-points) on 16 vCPUs (Intel Xeon), summing to 76 s.", "UppASD, classical Heisenberg Monte Carlo temperature scan with the model's ground state and spin waves (2 spins and 18 couplings per cell, supercells of some thousands of spins): 58 s on 16 vCPUs (AMD EPYC).", "Together these used 54 vCPU-minutes."]}}